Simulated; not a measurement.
{"formula": "ZrSiO4", "space_group": "I4_1/amd", "property": "a dopant's or impurity's charge states, levels and formation energy", "of": {"defect": "interstitial W"}, "series": ["Guests between the atoms in ZrSiO4 (I4_1/amd)", "W between the atoms in different crystals"], "results": {"r²SCAN": {"method": {"name": "r²SCAN supercell at one k-point, searched from several starting structures in PBEsol, with more supplied afterwards, corrected for its size, and set against HSE06's band edges, with the energies of the states that are stable or nearly so from a larger supercell of 252 atoms", "program": "VASP 6.6.1 for the supercells and the alignment of the band edges, and our DFT code for the host's permittivities, gap in HSE06 and competing phases, with our own scripts for the search, the relaxations and the size correction", "known_error": "As it's run here, against 10 measured levels of interstitials (all in Si or Ge), this method was 0.08 eV off on average, or 7% of the gap (18% at worst), where guessing mid-gap is 27% off. Any that it didn't find in the gap (2) count as at its edge. That passed our mark. As it's run here, against 33 measured levels of 4d and 5d metals on a site (21 in Si or Ge), this method was 0.18 eV off on average, or 14% of the gap (35% at worst), and mostly too high, where guessing mid-gap is 26% off. Any that it didn't find in the gap (5) count as at its edge. That passed our mark. The tests of the method as it's run here weren't blind: the calculation, and our rules for which values count, were refined after results on those cases had been seen, though nothing was fitted to them. Formation energies were checked only for 8 interstitial 3d metals in Si, and were 0.43 eV (16%) from measured ones on average, and mostly too low.", "formation_energies": "They are VASP's, all lowered by 0.15 eV, which is our DFT code's difference from it on single points at a charge of +2, each with its own elements. That is because VASP's PAW files here are lighter. At a charge of +6 the shifted energy still lies about 0.46 eV above our DFT code's."}, "values": {"host_band_gap_in_HSE06_eV": 6.45, "stable_charges": [6, 5, 4, 3, 2, 1, 0, -1, -2, -4], "transition_levels": [{"charges": "+6/+5", "above_valence_band_eV": 2.08, "below_conduction_band_eV": 4.37}, {"charges": "+5/+4", "above_valence_band_eV": 2.47, "below_conduction_band_eV": 3.98}, {"charges": "+4/+3", "above_valence_band_eV": 2.67, "below_conduction_band_eV": 3.78}, {"charges": "+3/+2", "above_valence_band_eV": 3.04, "below_conduction_band_eV": 3.41}, {"charges": "+2/+1", "above_valence_band_eV": 4.09, "below_conduction_band_eV": 2.36}, {"charges": "+1/0", "above_valence_band_eV": 4.99, "below_conduction_band_eV": 1.46}, {"charges": "0/-1", "above_valence_band_eV": 5.24, "below_conduction_band_eV": 1.2}, {"charges": "-1/-2", "above_valence_band_eV": 5.28, "below_conduction_band_eV": 1.17}, {"charges": "-2/-4", "above_valence_band_eV": 5.97, "below_conduction_band_eV": 0.48}], "formation_energy_with_fermi_level_at_valence_band_top_eV": {"+6": -10.62, "+5": -8.54, "+4": -6.07, "+3": -3.4, "+2": -0.36, "+1": 3.73, "0": 8.72, "-1": 13.96, "-2": 19.24, "-3": 25.5, "-4": 31.17}, "formation_energy_with_fermi_level_in_mid_gap_eV": 6.09, "growth_for_these_energies": {"favours_the_defect": "most", "chemical_potentials_from_elements_at_0_K_eV": {"W": 0.0}, "in_equilibrium_with": ["elemental W"]}, "unpaired_electrons": {"+6": 0, "+5": 1, "+4": 0, "+3": null, "+2": 2, "+1": 1, "0": 0, "-1": 1, "-2": 0, "-4": 0}, "capture_of_a_carrier": {"charge_before": 3, "captures": "electron", "zero_phonon_line_eV": 3.41, "relaxation_energy_eV": 0.87, "mean_phonon_energy_meV": 77, "huang_rhys_factor": 11.3, "classical_barrier_to_nonradiative_capture_eV": 1.85, "emission_peak_if_radiative_eV": 2.54, "emission_width_at_300_K_eV": 0.64}}, "bader_charges": {"method": "Bader's partition of r²SCAN's density in our DFT code, on VASP's structures and spins, in units of e. They are usually much smaller than formal charges.", "by_the_cell's_charge": {"+6": {"guest": 3.09, "nearest_neighbours": [{"element": "O", "count": 4, "mean_charge": -1.12, "in_the_perfect_crystal": -1.52}]}, "+5": {"guest": 2.71, "nearest_neighbours": [{"element": "O", "count": 5, "mean_charge": -1.31, "in_the_perfect_crystal": -1.52}]}, "+4": {"guest": 2.38, "nearest_neighbours": [{"element": "O", "count": 5, "mean_charge": -1.34, "in_the_perfect_crystal": -1.52}]}, "+3": {"guest": 1.97, "nearest_neighbours": [{"element": "O", "count": 6, "mean_charge": -1.48, "in_the_perfect_crystal": -1.52}]}, "+2": {"guest": 1.63, "nearest_neighbours": [{"element": "O", "count": 6, "mean_charge": -1.5, "in_the_perfect_crystal": -1.52}]}, "+1": {"guest": 1.28, "nearest_neighbours": [{"element": "O", "count": 6, "mean_charge": -1.51, "in_the_perfect_crystal": -1.52}]}, "0": {"guest": 0.9, "nearest_neighbours": [{"element": "Si", "count": 2, "mean_charge": 3.31, "in_the_perfect_crystal": 3.32}, {"element": "O", "count": 6, "mean_charge": -1.53, "in_the_perfect_crystal": -1.52}]}, "−1": {"guest": 0.56, "nearest_neighbours": [{"element": "Si", "count": 2, "mean_charge": 2.98, "in_the_perfect_crystal": 3.32}, {"element": "O", "count": 5, "mean_charge": -1.48, "in_the_perfect_crystal": -1.52}]}, "−2": {"guest": 0.33, "nearest_neighbours": [{"element": "Si", "count": 2, "mean_charge": 2.9, "in_the_perfect_crystal": 3.32}, {"element": "O", "count": 5, "mean_charge": -1.49, "in_the_perfect_crystal": -1.52}]}, "−4": {"guest": -0.14, "nearest_neighbours": [{"element": "Si", "count": 2, "mean_charge": 2.46, "in_the_perfect_crystal": 3.32}, {"element": "O", "count": 4, "mean_charge": -1.43, "in_the_perfect_crystal": -1.52}]}}}, "second_code": {"method": "Our DFT code repeated the stable states in r²SCAN as single points on VASP's structures and spins, with its own PAW files and its own energies of the elements. It then searched each for a lower electronic state, with the spin free and the atoms held. The structures, the band edges, any change in a larger supercell and any hydrogen-like estimate are taken from the first calculation, so those aren't checked.", "levels_above_valence_band": {"(+6/+5)": {"VASP_eV": 2.08, "dft_eV": 2.24, "difference_as_percent_of_the_gap": 2.5}, "(+5/+4)": {"VASP_eV": 2.47, "dft_eV": 2.57, "difference_as_percent_of_the_gap": 1.5}, "(+4/+3)": {"VASP_eV": 2.67, "dft_eV": 2.79, "difference_as_percent_of_the_gap": 1.9}, "(+3/+2)": {"VASP_eV": 3.04, "dft_eV": 3.12, "difference_as_percent_of_the_gap": 1.3}, "(+2/+1)": {"VASP_eV": 4.09, "dft_eV": 4.14, "difference_as_percent_of_the_gap": 0.9}, "(+1/0)": {"VASP_eV": 4.99, "dft_eV": 5.03, "difference_as_percent_of_the_gap": 0.6}, "(0/−1)": {"VASP_eV": 5.24, "dft_eV": 5.24, "difference_as_percent_of_the_gap": 0.0}, "(−1/−2)": {"VASP_eV": 5.28, "dft_eV": 5.28, "difference_as_percent_of_the_gap": 0.1}, "(−2/−4)": {"VASP_eV": 5.97, "dft_eV": 5.96, "difference_as_percent_of_the_gap": -0.1}}, "formation_energy_from_the_elements_in_mid_gap": {"VASP_eV": 6.24, "dft_eV": 6.09, "difference_as_percent": -2.4}, "search_by_charge": {"+6": "It found no state more than 0.05 eV lower.", "+5": "It found no state more than 0.05 eV lower.", "+4": "It found no state more than 0.05 eV lower.", "+3": "It found no state more than 0.05 eV lower.", "+2": "It found no state more than 0.05 eV lower.", "+1": "It found no state more than 0.05 eV lower.", "0": "It found no state more than 0.05 eV lower.", "−1": "It found no state more than 0.05 eV lower.", "−2": "It found no state more than 0.05 eV lower.", "−4": "It found no state more than 0.05 eV lower."}}, "g0w0": {"method": "Our DFT code ran G₀W₀ from r²SCAN, without spin–orbit coupling, on the host's own cell, with a k-mesh of 3×3×3, and on the defect's closed shells, with the supercell's 96 sites and one k-point. A closed shell's quasiparticle gives the level with the atoms held, and our own code corrects that for the cell's size, taking its charge as a point. VASP's energy of the relaxation that follows is added where an electron leaves, and subtracted where one arrives. A level that takes several electrons at once is the mean of its steps. These levels weren't converged in the cell's size or checked against measurements, and a d or f level can depend strongly on the functional from which G₀W₀ starts.", "host's_gap_eV": 7.19, "levels": {"(+6/+5)": {"r²SCAN's_level_as_percent_of_HSE06's_gap": 32, "G₀W₀'s_level_above_its_valence_band_eV": 2.33, "as_percent_of_its_gap": 32, "steps": [{"from_charge": 6, "to_charge": 5, "G₀W₀'s_level_with_the_atoms_held_eV": 3.72, "r²SCAN's_relaxation_energy_eV": 0.69, "change_in_a_larger_supercell_eV": -0.69}]}, "(+5/+4)": {"r²SCAN's_level_as_percent_of_HSE06's_gap": 38, "G₀W₀'s_level_above_its_valence_band_eV": 2.73, "as_percent_of_its_gap": 38, "steps": [{"from_charge": 4, "to_charge": 5, "G₀W₀'s_level_with_the_atoms_held_eV": 1.74, "r²SCAN's_relaxation_energy_eV": 1.12, "change_in_a_larger_supercell_eV": -0.14}]}, "(+1/0)": {"r²SCAN's_level_as_percent_of_HSE06's_gap": 77, "G₀W₀'s_level_above_its_valence_band_eV": 5.38, "as_percent_of_its_gap": 75, "steps": [{"from_charge": 0, "to_charge": 1, "G₀W₀'s_level_with_the_atoms_held_eV": 4.56, "r²SCAN's_relaxation_energy_eV": 0.84, "change_in_a_larger_supercell_eV": -0.02}]}, "(0/−1)": {"r²SCAN's_level_as_percent_of_HSE06's_gap": 81, "G₀W₀'s_level_above_its_valence_band_eV": 5.74, "as_percent_of_its_gap": 80, "steps": [{"from_charge": 0, "to_charge": -1, "G₀W₀'s_level_with_the_atoms_held_eV": 6.82, "r²SCAN's_relaxation_energy_eV": 1.04, "change_in_a_larger_supercell_eV": -0.05}]}, "(−1/−2)": {"r²SCAN's_level_as_percent_of_HSE06's_gap": 82, "G₀W₀'s_level_above_its_valence_band_eV": 5.66, "as_percent_of_its_gap": 79, "steps": [{"from_charge": -2, "to_charge": -1, "G₀W₀'s_level_with_the_atoms_held_eV": 4.83, "r²SCAN's_relaxation_energy_eV": 0.75, "change_in_a_larger_supercell_eV": 0.09}]}, "(−2/−4)": {"r²SCAN's_level_as_percent_of_HSE06's_gap": 93, "G₀W₀'s_level_above_its_valence_band_eV": 6.44, "as_percent_of_its_gap": 90, "steps": [{"from_charge": -2, "to_charge": -3, "G₀W₀'s_level_with_the_atoms_held_eV": 7.39, "r²SCAN's_relaxation_energy_eV": 0.46, "change_in_a_larger_supercell_eV": -0.1}, {"from_charge": -4, "to_charge": -3, "G₀W₀'s_level_with_the_atoms_held_eV": 5.26, "r²SCAN's_relaxation_energy_eV": 0.8, "change_in_a_larger_supercell_eV": -0.01}]}}}}, "HSE06": {"method": {"name": "HSE06 supercell at one k-point, with the atoms relaxed from where r²SCAN left them after a search in PBEsol, and from the structures that were supplied afterwards, and corrected for its size, with r²SCAN's changes of energy in a larger supercell of 252 atoms", "program": "Our DFT code, after the semilocal runs in VASP 6.6.1, with our own scripts for the search, the relaxations and the size correction", "known_error": "As it's run here, against 9 measured levels of interstitials (all in Si or Ge), this method was 0.13 eV off on average, or 12% of the gap (28% at worst), where guessing mid-gap is 26% off. Any that it didn't find in the gap (2) count as at its edge. That missed our pass mark, since it lacked over a fifth of the levels. It gave no value for 1 more. As it's run here, against 33 measured levels of 4d and 5d metals on a site (21 in Si or Ge), this method was 0.12 eV off on average, or 10% of the gap (32% at worst), and mostly too high, where guessing mid-gap is 26% off. Any that it didn't find in the gap (6) count as at its edge. That passed our mark. The tests of the method as it's run here weren't blind: the calculation, and our rules for which values count, were refined after results on those cases had been seen, though nothing was fitted to them."}, "values": {"host_band_gap_eV": 6.46, "stable_charges": [6, 5, 4, 3, 2, 1, 0, -1, -2, -4], "transition_levels": [{"charges": "+6/+5", "above_valence_band_eV": 1.96, "below_conduction_band_eV": 4.5}, {"charges": "+5/+4", "above_valence_band_eV": 2.54, "below_conduction_band_eV": 3.91}, {"charges": "+4/+3", "above_valence_band_eV": 2.88, "below_conduction_band_eV": 3.57}, {"charges": "+3/+2", "above_valence_band_eV": 3.15, "below_conduction_band_eV": 3.31}, {"charges": "+2/+1", "above_valence_band_eV": 4.22, "below_conduction_band_eV": 2.23}, {"charges": "+1/0", "above_valence_band_eV": 5.12, "below_conduction_band_eV": 1.34}, {"charges": "0/-1", "above_valence_band_eV": 5.28, "below_conduction_band_eV": 1.18}, {"charges": "-1/-2", "above_valence_band_eV": 5.34, "below_conduction_band_eV": 1.12}, {"charges": "-2/-4", "above_valence_band_eV": 5.99, "below_conduction_band_eV": 0.47}], "capture_of_a_carrier": {"charge_before": 3, "captures": "electron", "zero_phonon_line_eV": 3.31, "relaxation_energy_eV": 0.88, "mean_phonon_energy_meV": 79, "huang_rhys_factor": 11.1, "classical_barrier_to_nonradiative_capture_eV": 1.67, "emission_peak_if_radiative_eV": 2.43, "emission_width_at_300_K_eV": 0.65}}}, "DD-RSH-CAM": {"method": {"name": "DD-RSH-CAM supercell at one k-point, with the atoms relaxed from where r²SCAN left them after a search in PBEsol, and from the structures that were supplied afterwards, and corrected for its size, with r²SCAN's changes of energy in a larger supercell of 252 atoms", "program": "Our DFT code, after the semilocal runs in VASP 6.6.1, with our own scripts for the search, the relaxations and the size correction", "known_error": "As it's run here, against 9 measured levels of interstitials (all in Si or Ge), this method was 0.23 eV off on average, or 20% of the gap (54% at worst), and mostly too high, where guessing mid-gap is 26% off. Any that it didn't find in the gap (2) count as at its edge. That missed our pass mark, since it lacked over a fifth of the levels. It gave no value for 1 more. As it's run here, against 31 measured levels of 4d and 5d metals on a site (21 in Si or Ge), this method was 0.17 eV off on average, or 13% of the gap (32% at worst), and mostly too high, where guessing mid-gap is 25% off. Any that it didn't find in the gap (6) count as at its edge. That passed our mark. It gave no value for 2 more. The tests of the method as it's run here weren't blind: the calculation, and our rules for which values count, were refined after results on those cases had been seen, though nothing was fitted to them."}, "values": {"host_band_gap_eV": 8.0, "stable_charges": [6, 5, 4, 3, 2, 1, 0, -1, -2, -4], "transition_levels": [{"charges": "+6/+5", "above_valence_band_eV": 2.9, "below_conduction_band_eV": 5.1}, {"charges": "+5/+4", "above_valence_band_eV": 3.5, "below_conduction_band_eV": 4.49}, {"charges": "+4/+3", "above_valence_band_eV": 3.72, "below_conduction_band_eV": 4.28}, {"charges": "+3/+2", "above_valence_band_eV": 4.28, "below_conduction_band_eV": 3.71}, {"charges": "+2/+1", "above_valence_band_eV": 5.36, "below_conduction_band_eV": 2.64}, {"charges": "+1/0", "above_valence_band_eV": 6.27, "below_conduction_band_eV": 1.72}, {"charges": "0/-1", "above_valence_band_eV": 6.43, "below_conduction_band_eV": 1.57}, {"charges": "-1/-2", "above_valence_band_eV": 6.46, "below_conduction_band_eV": 1.54}, {"charges": "-2/-4", "above_valence_band_eV": 7.13, "below_conduction_band_eV": 0.87}], "capture_of_a_carrier": {"charge_before": 2, "captures": "hole", "zero_phonon_line_eV": 4.28, "relaxation_energy_eV": 1.0, "mean_phonon_energy_meV": 79, "huang_rhys_factor": 12.7, "classical_barrier_to_nonradiative_capture_eV": 2.69, "emission_peak_if_radiative_eV": 3.28, "emission_width_at_300_K_eV": 0.69}}}}, "agreement": "The functionals r²SCAN, HSE06 and DD-RSH-CAM agree that this defect can turn positive (a donor level) or negative (an acceptor level), and that it is stable at a charge of +6, +5, +4, +3, +2, +1, 0, −1, −2 and −4. A level counts here however deep it is, and needn't dope the crystal. Of the levels that can be compared, (+3/+2) differs most: r²SCAN, HSE06 and DD-RSH-CAM put it 47%, 49% and 54% of the way up their gaps, and differ by 7% of the gap. These results aren't independent: they share the structures that were supplied, the hybrids otherwise start from r²SCAN's structures and spins, or from each other's, and try no other charge, and r²SCAN takes HSE06's band edges.", "formation_energy_from_the_elements_in_mid_gap": {"about": "The guest comes from its element at 0 K, and any atom that it replaces returns to its own, so no compound limits their chemical potentials. The Fermi level is in the middle of HSE06's gap, and each method has its own lowest charge there. The elements have r²SCAN's structures and magnetic orders in each method, but for weak moments and moves worth under 0.05 eV, and any change that r²SCAN found in a larger supercell is added in each. Unless it's noted otherwise, the r²SCAN and rev-vdW-DF2 values are VASP's, shifted by our DFT code's difference from it on single points in r²SCAN. The HSE06 value comes from the same code and supercells as its levels, with no dispersion forces. The rev-vdW-DF2 value comes from single points in VASP on r²SCAN's structures and spins, at each charge within 0.5 eV of the lowest in r²SCAN. HSE06's and rev-vdW-DF2's formation energies haven't been checked against measurements. HSE06's value rests on elemental W, and a hybrid is poorly suited to a metal with partly filled d bands.", "r²SCAN": {"program": "VASP, shifted towards our DFT code", "charge": 2, "energy_eV": 6.09}, "HSE06": {"program": "our DFT code", "charge": 2, "energy_eV": 6.0, "by_charge_with_fermi_level_at_valence_band_top_eV": {"+6": -10.99, "+5": -9.03, "+4": -6.48, "+3": -3.6, "+2": -0.45, "+1": 3.77, "0": 8.89, "−1": 14.17, "−2": 19.51, "−4": 31.5}}, "rev-vdW-DF2": {"program": "VASP, shifted towards our DFT code", "charge": 2, "energy_eV": 6.31}, "agreement": {"on_the_sign": "they agree", "spread_eV": 0.31, "spread_as_percent_of_the_mean_size": 5}}, "explaining_quantities": {"about": "These are for the first supercell, and the charges that came out stable, except those whose energy is only an estimate. Each functional relaxes from the last one's structure, and stops once it's predicted to gain under 8 meV more (16 in r²SCAN, after its first step), so distances may be a few hundredths of an Å off its own minimum, or still the last one's. One k-point can split bonds that should be equal, by as much as 6% for a soft centre in a narrow gap, and so a splitting of that size doesn't show a real distortion. A guest's move off its site may be false too. Orbitals are Kohn–Sham ones at the supercell's one k-point, which misses the band edges, and count from that functional's own valence-band top with no correction for the cell's charge, so they aren't transition levels. The nearest atoms needn't all be bonded.", "host_band_edges_on_r²SCAN's_structure_with_the_mean_potentials_aligned": {"r²SCAN": {"valence_band_top_eV": 0.0, "conduction_band_bottom_eV": 5.23}, "HSE06": {"valence_band_top_eV": -0.82, "conduction_band_bottom_eV": 5.63}}, "host_static_permittivity_in_r²SCAN_principal_values": [11.9, 12.6, 12.6], "r²SCAN": {"moments_and_shares": "within VASP's atomic spheres", "by_charge": {"+6": {"nearest_atoms_Å": {"O": [1.77, 1.77, 1.85, 1.86]}, "largest_move_of_a_host_atom_Å": 1.79, "the_cell's_moment_μB": 0, "highest_filled_orbital": {"eV": -0.03, "percent_on_the_guest": 0}, "lowest_empty_orbital": {"eV": 3.32, "percent_on_the_guest": 70}}, "+5": {"nearest_atoms_Å": {"O": [1.77, 1.84, 2.03, 2.03, 2.07]}, "largest_move_of_a_host_atom_Å": 1.82, "the_cell's_moment_μB": 1, "moment_on_the_guest_μB": 0.76, "highest_filled_orbital": {"eV": 1.77, "percent_on_the_guest": 68}, "lowest_empty_orbital": {"eV": 3.26, "percent_on_the_guest": 66}}, "+4": {"nearest_atoms_Å": {"O": [1.78, 1.91, 2.07, 2.09, 2.1]}, "largest_move_of_a_host_atom_Å": 1.8, "the_cell's_moment_μB": 0, "highest_filled_orbital": {"eV": 2.49, "percent_on_the_guest": 63}, "lowest_empty_orbital": {"eV": 3.85, "percent_on_the_guest": 70}}, "+3": {"is_settled": false, "nearest_atoms_Å": {"O": [2.03, 2.03, 2.08, 2.08, 2.12, 2.12]}, "largest_move_of_a_host_atom_Å": 0.35, "the_cell's_moment_μB": 3, "moment_on_the_guest_μB": 2.2, "highest_filled_orbital": {"eV": 2.12, "percent_on_the_guest": 76}, "lowest_empty_orbital": {"eV": 3.21, "percent_on_the_guest": 52}}, "+2": {"nearest_atoms_Å": {"O": [2.09, 2.09, 2.12, 2.12, 2.15, 2.15]}, "largest_move_of_a_host_atom_Å": 0.4, "the_cell's_moment_μB": 2, "moment_on_the_guest_μB": 1.6, "highest_filled_orbital": {"eV": 2.56, "percent_on_the_guest": 56}, "lowest_empty_orbital": {"eV": 3.86, "percent_on_the_guest": 56}}, "+1": {"nearest_atoms_Å": {"O": [2.15, 2.15, 2.15, 2.15, 2.2, 2.2], "Si": [2.62, 2.62], "Zr": [2.67, 2.67]}, "largest_move_of_a_host_atom_Å": 0.48, "the_cell's_moment_μB": 1, "moment_on_the_guest_μB": 0.9, "highest_filled_orbital": {"eV": 3.29, "percent_on_the_guest": 61}, "lowest_empty_orbital": {"eV": 4.62, "percent_on_the_guest": 64}}, "0": {"nearest_atoms_Å": {"O": [2.14, 2.14, 2.22, 2.22, 2.28, 2.29], "Si": [2.55, 2.57], "Zr": [2.67]}, "largest_move_of_a_host_atom_Å": 0.52, "the_cell's_moment_μB": 0, "highest_filled_orbital": {"eV": 3.92, "percent_on_the_guest": 74}, "lowest_empty_orbital": {"eV": 5.1, "percent_on_the_guest": 1}}, "-1": {"nearest_atoms_Å": {"O": [2.15, 2.17, 2.18, 2.19, 2.32], "Si": [2.33, 2.59]}, "largest_move_of_a_host_atom_Å": 0.77, "the_cell's_moment_μB": 1, "moment_on_the_guest_μB": 0.82, "highest_filled_orbital": {"eV": 3.32, "percent_on_the_guest": 57}, "lowest_empty_orbital": {"eV": 4.33, "percent_on_the_guest": 65}}, "-2": {"nearest_atoms_Å": {"O": [2.15, 2.15, 2.23, 2.25, 2.34], "Si": [2.31, 2.56]}, "largest_move_of_a_host_atom_Å": 0.86, "the_cell's_moment_μB": 0, "highest_filled_orbital": {"eV": 3.64, "percent_on_the_guest": 72}, "lowest_empty_orbital": {"eV": 5.15, "percent_on_the_guest": 4}}, "-4": {"nearest_atoms_Å": {"O": [2.16, 2.16, 2.3, 2.31], "Si": [2.3, 2.31], "Zr": [2.68, 2.68]}, "largest_move_of_a_host_atom_Å": 0.86, "the_cell's_moment_μB": 0, "highest_filled_orbital": {"eV": 3.54, "percent_on_the_guest": 59}, "lowest_empty_orbital": {"eV": 5.27, "percent_on_the_guest": 0}}}}, "HSE06": {"moments_and_shares": "Hirshfeld's and Voronoi's, in our DFT code", "by_charge": {"+6": {"nearest_atoms_Å": {"O": [1.76, 1.76, 1.84, 1.84]}, "largest_move_of_a_host_atom_Å": 1.79, "the_cell's_moment_μB": 0, "highest_filled_orbital": {"eV": -0.03, "percent_on_the_guest": 0}, "lowest_empty_orbital": {"eV": 4.7, "percent_on_the_guest": 54}}, "+5": {"nearest_atoms_Å": {"O": [1.76, 1.83, 2.02, 2.02, 2.05]}, "largest_move_of_a_host_atom_Å": 1.83, "the_cell's_moment_μB": 1, "moment_on_the_guest_μB": 0.69, "highest_filled_orbital": {"eV": 2.1, "percent_on_the_guest": 54}, "lowest_empty_orbital": {"eV": 4.72, "percent_on_the_guest": 47}}, "+4": {"nearest_atoms_Å": {"O": [1.76, 1.9, 2.05, 2.07, 2.09]}, "largest_move_of_a_host_atom_Å": 1.81, "the_cell's_moment_μB": 0, "highest_filled_orbital": {"eV": 2.87, "percent_on_the_guest": 49}, "lowest_empty_orbital": {"eV": 5.4, "percent_on_the_guest": 50}}, "+3": {"nearest_atoms_Å": {"O": [2.02, 2.02, 2.07, 2.07, 2.1, 2.1]}, "largest_move_of_a_host_atom_Å": 0.37, "the_cell's_moment_μB": 3, "moment_on_the_guest_μB": 1.97, "highest_filled_orbital": {"eV": 2.38, "percent_on_the_guest": 60}, "lowest_empty_orbital": {"eV": 4.51, "percent_on_the_guest": 36}}, "+2": {"nearest_atoms_Å": {"O": [2.07, 2.07, 2.12, 2.12, 2.13, 2.13]}, "largest_move_of_a_host_atom_Å": 0.38, "the_cell's_moment_μB": 2, "moment_on_the_guest_μB": 1.43, "highest_filled_orbital": {"eV": 3.05, "percent_on_the_guest": 42}, "lowest_empty_orbital": {"eV": 5.2, "percent_on_the_guest": 36}}, "+1": {"nearest_atoms_Å": {"O": [2.13, 2.13, 2.14, 2.14, 2.18, 2.18], "Si": [2.6, 2.6]}, "largest_move_of_a_host_atom_Å": 0.46, "the_cell's_moment_μB": 1, "moment_on_the_guest_μB": 0.81, "highest_filled_orbital": {"eV": 3.85, "percent_on_the_guest": 47}, "lowest_empty_orbital": {"eV": 6.01, "percent_on_the_guest": 36}}, "0": {"nearest_atoms_Å": {"O": [2.12, 2.13, 2.2, 2.2, 2.27, 2.27], "Si": [2.55, 2.56], "Zr": [2.65]}, "largest_move_of_a_host_atom_Å": 0.5, "the_cell's_moment_μB": 0, "highest_filled_orbital": {"eV": 4.41, "percent_on_the_guest": 58}, "lowest_empty_orbital": {"eV": 6.28, "percent_on_the_guest": 2}}, "-1": {"nearest_atoms_Å": {"O": [2.13, 2.15, 2.16, 2.17, 2.3], "Si": [2.33, 2.57]}, "largest_move_of_a_host_atom_Å": 0.76, "the_cell's_moment_μB": 1, "moment_on_the_guest_μB": 0.75, "highest_filled_orbital": {"eV": 3.9, "percent_on_the_guest": 43}, "lowest_empty_orbital": {"eV": 5.66, "percent_on_the_guest": 42}}, "-2": {"nearest_atoms_Å": {"O": [2.14, 2.15, 2.22, 2.25, 2.32], "Si": [2.31, 2.55]}, "largest_move_of_a_host_atom_Å": 0.85, "the_cell's_moment_μB": 0, "highest_filled_orbital": {"eV": 4.09, "percent_on_the_guest": 53}, "lowest_empty_orbital": {"eV": 6.26, "percent_on_the_guest": 4}}, "-4": {"nearest_atoms_Å": {"O": [2.15, 2.15, 2.28, 2.29], "Si": [2.31, 2.31], "Zr": [2.68, 2.68]}, "largest_move_of_a_host_atom_Å": 0.85, "the_cell's_moment_μB": 0, "highest_filled_orbital": {"eV": 4.08, "percent_on_the_guest": 46}, "lowest_empty_orbital": {"eV": 6.48, "percent_on_the_guest": 1}}}}, "DD-RSH-CAM": {"moments_and_shares": "Hirshfeld's and Voronoi's, in our DFT code", "by_charge": {"+6": {"nearest_atoms_Å": {"O": [1.74, 1.75, 1.83, 1.83]}, "largest_move_of_a_host_atom_Å": 1.8, "the_cell's_moment_μB": 0, "highest_filled_orbital": {"eV": -0.01, "percent_on_the_guest": 0}, "lowest_empty_orbital": {"eV": 6.29, "percent_on_the_guest": 54}}, "+5": {"nearest_atoms_Å": {"O": [1.74, 1.82, 2.01, 2.01, 2.03]}, "largest_move_of_a_host_atom_Å": 1.84, "the_cell's_moment_μB": 1, "moment_on_the_guest_μB": 0.72, "highest_filled_orbital": {"eV": 2.15, "percent_on_the_guest": 55}, "lowest_empty_orbital": {"eV": 6.33, "percent_on_the_guest": 46}}, "+4": {"nearest_atoms_Å": {"O": [1.76, 1.89, 2.05, 2.06, 2.09]}, "largest_move_of_a_host_atom_Å": 1.82, "the_cell's_moment_μB": 0, "highest_filled_orbital": {"eV": 3.23, "percent_on_the_guest": 51}, "lowest_empty_orbital": {"eV": 7.06, "percent_on_the_guest": 50}}, "+3": {"nearest_atoms_Å": {"O": [2.02, 2.02, 2.07, 2.07, 2.1, 2.1]}, "largest_move_of_a_host_atom_Å": 0.37, "the_cell's_moment_μB": 3, "moment_on_the_guest_μB": 2.05, "highest_filled_orbital": {"eV": 2.51, "percent_on_the_guest": 61}, "lowest_empty_orbital": {"eV": 6.15, "percent_on_the_guest": 33}}, "+2": {"nearest_atoms_Å": {"O": [2.06, 2.06, 2.12, 2.12, 2.13, 2.13]}, "largest_move_of_a_host_atom_Å": 0.37, "the_cell's_moment_μB": 2, "moment_on_the_guest_μB": 1.49, "highest_filled_orbital": {"eV": 3.66, "percent_on_the_guest": 42}, "lowest_empty_orbital": {"eV": 6.81, "percent_on_the_guest": 31}}, "+1": {"nearest_atoms_Å": {"O": [2.12, 2.12, 2.14, 2.14, 2.18, 2.18], "Si": [2.61, 2.61]}, "largest_move_of_a_host_atom_Å": 0.44, "the_cell's_moment_μB": 1, "moment_on_the_guest_μB": 0.89, "highest_filled_orbital": {"eV": 4.48, "percent_on_the_guest": 46}, "lowest_empty_orbital": {"eV": 7.63, "percent_on_the_guest": 20}}, "0": {"nearest_atoms_Å": {"O": [2.12, 2.13, 2.2, 2.21, 2.28, 2.28], "Si": [2.56, 2.58], "Zr": [2.64]}, "largest_move_of_a_host_atom_Å": 0.5, "the_cell's_moment_μB": 0, "highest_filled_orbital": {"eV": 4.81, "percent_on_the_guest": 60}, "lowest_empty_orbital": {"eV": 7.76, "percent_on_the_guest": 3}}, "-1": {"nearest_atoms_Å": {"O": [2.12, 2.14, 2.16, 2.17, 2.28], "Si": [2.35, 2.58]}, "largest_move_of_a_host_atom_Å": 0.77, "the_cell's_moment_μB": 1, "moment_on_the_guest_μB": 0.81, "highest_filled_orbital": {"eV": 4.5, "percent_on_the_guest": 43}, "lowest_empty_orbital": {"eV": 7.26, "percent_on_the_guest": 38}}, "-2": {"nearest_atoms_Å": {"O": [2.12, 2.13, 2.21, 2.25, 2.31], "Si": [2.31, 2.56]}, "largest_move_of_a_host_atom_Å": 0.84, "the_cell's_moment_μB": 0, "highest_filled_orbital": {"eV": 4.6, "percent_on_the_guest": 54}, "lowest_empty_orbital": {"eV": 7.78, "percent_on_the_guest": 4}}, "-4": {"nearest_atoms_Å": {"O": [2.14, 2.15, 2.28, 2.28], "Si": [2.32, 2.32]}, "largest_move_of_a_host_atom_Å": 0.84, "the_cell's_moment_μB": 0, "highest_filled_orbital": {"eV": 4.66, "percent_on_the_guest": 46}, "lowest_empty_orbital": {"eV": 8.01, "percent_on_the_guest": 1}}}}}, "structure": {"host": {"relaxed_in": "r²SCAN", "relaxed_by": "our DFT code", "origin_choice": 2, "cell": {"a": 6.623, "c": 5.988}, "sites": [["Zr", "4a", 0, 0.75, 0.125], ["Si", "4b", 0, 0.25, 0.375], ["O", "16h", 0, 0.066, 0.1958]], "starting_structure": "a measured one from the Crystallography Open Database"}, "defect_in_r²SCAN": {"supercell_vectors_Å": [[6.623, -6.623, 5.988], [6.623, 6.623, 5.988], [-6.623, -6.623, 5.988]], "the_16_nearest_atoms_from_the_guest_by_charge_Å": {"+6": [["O", -1.39, 1.05, -0.31], ["O", 1.39, 1.05, 0.32], ["O", 0.26, -0.49, -1.77], ["O", -0.25, -0.49, 1.78], ["O", -1.74, -1.47, -0.35], ["O", 1.74, -1.46, 0.36], ["Zr", -1.77, -0.24, -2.44], ["Zr", 1.77, -0.24, 2.45], ["Si", -2.92, -1.51, 0.75], ["Si", 2.92, -1.5, -0.74], ["O", 0.41, 3.13, -1.18], ["O", -0.41, 3.13, 1.18], ["O", 2.91, -0.4, -1.88], ["O", -2.91, -0.41, 1.89], ["Zr", -1.66, 3.17, -0.75], ["O", -1.66, 1.85, -2.69]], "+5": [["O", 1.04, 0.08, -1.43], ["O", -0.15, 1.68, 0.75], ["O", 1.11, -0.51, 1.62], ["O", -1.81, 0.25, -0.89], ["O", 0.04, -2.07, -0.01], ["O", -1.78, -0.6, 1.39], ["Si", 1.35, -2.06, 1.02], ["Zr", -2.18, -2.02, -0.52], ["Zr", -2.24, 1.64, 1.19], ["O", 2.49, 1.66, 0.7], ["Zr", 1.3, -2.05, -2.04], ["O", -0.85, -1.94, -2.36], ["Si", -2.04, 1.53, -1.94], ["O", 2.49, -2.04, -0.09], ["Zr", 1.22, 1.55, 2.59], ["O", -0.81, 1.55, -2.99]], "+4": [["O", 1.02, 0.13, -1.45], ["O", -0.1, 1.74, 0.77], ["O", 1.16, -0.46, 1.65], ["O", 0.13, -2.09, 0.0], ["O", -1.86, 0.37, -0.89], ["O", -1.74, -0.5, 1.41], ["Si", 1.44, -1.98, 1.01], ["Zr", -2.03, -1.85, -0.54], ["Zr", -2.14, 1.73, 1.16], ["O", -0.77, -1.86, -2.41], ["Zr", 1.37, -1.95, -2.05], ["O", 2.56, 1.73, 0.67], ["O", 2.58, -1.93, -0.1], ["Si", -2.0, 1.64, -1.95], ["Zr", 1.26, 1.62, 2.54], ["O", -0.82, 1.57, 3.03]], "+3, not settled": [["O", -1.98, 0.36, -0.23], ["O", 1.98, 0.36, 0.23], ["O", 0.44, -1.66, -1.17], ["O", -0.44, -1.66, 1.17], ["O", 0.4, 1.46, -1.49], ["O", -0.4, 1.46, 1.49], ["Si", 1.87, 1.71, -0.76], ["Si", -1.87, 1.71, 0.77], ["Zr", -1.85, -1.93, -0.83], ["Zr", 1.85, -1.93, 0.83], ["O", -1.68, -0.54, -2.62], ["O", 1.68, -0.54, 2.62], ["Zr", -1.76, 1.6, -2.29], ["Zr", 1.76, 1.6, 2.29], ["Si", 1.7, -1.74, -2.26], ["Si", -1.7, -1.74, 2.26]], "+2": [["O", -2.04, 0.36, -0.23], ["O", 2.04, 0.36, 0.23], ["O", -0.43, -1.7, 1.2], ["O", 0.43, -1.7, -1.2], ["O", 0.42, 1.46, -1.52], ["O", -0.41, 1.46, 1.52], ["Si", -1.87, 1.69, 0.75], ["Si", 1.87, 1.69, -0.75], ["Zr", -1.79, -1.85, -0.8], ["Zr", 1.79, -1.86, 0.8], ["O", -1.67, -0.52, -2.64], ["O", 1.68, -0.52, 2.64], ["Zr", -1.75, 1.61, -2.28], ["Zr", 1.75, 1.61, 2.28], ["Si", 1.69, -1.74, -2.26], ["Si", -1.69, -1.74, 2.26]], "+1": [["O", -0.46, -1.72, 1.19], ["O", 0.46, -1.72, -1.19], ["O", -2.12, 0.31, -0.18], ["O", 2.12, 0.31, 0.18], ["O", 0.46, 1.46, -1.58], ["O", -0.46, 1.46, 1.58], ["Si", -1.89, 1.63, 0.78], ["Si", 1.89, 1.63, -0.78], ["Zr", -1.75, -1.84, -0.8], ["Zr", 1.75, -1.85, 0.8], ["Zr", -1.7, 1.52, -2.23], ["Zr", 1.7, 1.52, 2.23], ["O", -1.7, -0.57, -2.66], ["O", 1.7, -0.57, 2.67], ["O", -1.79, 2.76, -0.35], ["O", 1.79, 2.76, 0.35]], "0": [["O", -2.13, 0.22, -0.11], ["O", 2.11, 0.24, 0.25], ["O", 0.46, -1.81, -1.19], ["O", -0.44, -1.78, 1.25], ["O", 0.56, 1.48, -1.65], ["O", -0.46, 1.43, 1.72], ["Si", -1.84, 1.56, 0.83], ["Si", 1.9, 1.57, -0.72], ["Zr", -1.71, -1.92, -0.74], ["Zr", 1.73, -1.92, 0.81], ["Zr", -1.62, 1.37, -2.12], ["Zr", 1.71, 1.44, 2.28], ["O", -1.74, -0.68, -2.64], ["O", -1.78, 2.7, -0.28], ["O", 1.71, -0.64, 2.71], ["O", 1.81, 2.7, 0.41]], "-1": [["O", 2.12, 0.15, 0.32], ["O", -2.13, 0.27, -0.32], ["O", 0.43, -1.75, -1.23], ["O", -0.58, 1.41, 1.56], ["O", -0.47, -1.99, 1.11], ["Si", 1.41, 1.54, -1.02], ["Si", -1.95, 1.58, 0.65], ["Zr", 1.74, -1.91, 0.74], ["Zr", -1.76, -1.88, -0.89], ["Zr", 1.66, 1.39, 2.02], ["Zr", -1.59, 1.45, -2.29], ["O", 1.62, -0.67, 2.62], ["O", 0.47, 2.14, -2.28], ["O", 1.67, 2.68, 0.17], ["O", -1.7, -0.63, -2.76], ["O", -1.83, 2.75, -0.44]], "-2": [["O", 2.12, 0.12, -0.33], ["O", -2.12, 0.25, 0.29], ["O", 0.45, -1.81, 1.23], ["O", -0.57, 1.43, -1.64], ["Si", 1.4, 1.54, 1.01], ["O", -0.43, -1.98, -1.16], ["Si", -1.9, 1.57, -0.68], ["Zr", 1.73, -1.92, -0.74], ["Zr", -1.73, -1.89, 0.88], ["Zr", 1.65, 1.36, -2.0], ["Zr", -1.46, 1.39, 2.18], ["O", 1.64, -0.68, -2.64], ["O", 1.73, 2.69, -0.17], ["O", 0.51, 2.21, 2.27], ["O", -1.72, -0.66, 2.76], ["Si", -1.7, -1.9, -2.16]], "-4": [["O", -2.11, 0.19, -0.41], ["O", 2.12, 0.2, 0.39], ["Si", -1.4, 1.59, 0.9], ["O", -0.39, -1.92, 1.21], ["O", 0.4, -1.92, -1.21], ["Si", 1.42, 1.58, -0.91], ["Zr", 1.76, -1.84, 0.84], ["Zr", -1.75, -1.84, -0.86], ["Zr", -1.45, 1.41, -2.03], ["Zr", 1.47, 1.41, 2.02], ["O", -0.53, 2.28, 2.16], ["O", 0.54, 2.28, -2.16], ["Si", -1.64, -1.77, 2.22], ["O", 1.7, -0.63, 2.74], ["O", -1.75, 2.77, -0.24], ["O", 1.76, 2.77, 0.23]]}}}, "notes": {"on all the methods": ["Charges from +6 to −4 were calculated, in a supercell of 96 atoms whose images lie 11.1 Å apart. There, at one mean-value k-point, away from Γ, VASP relaxed 191 defect structures with PBEsol, and then, with r²SCAN, the best at each charge that the defect held. A relaxation stops, often at its first step in the second functional, once it is predicted to gain under 4 meV more in the first or 8 meV in the second (16 after its first step), and that gain is counted. One that runs out of steps may have up to 50 meV left. The size correction (after Kumagai and Oba) uses a static permittivity of 11.9 to 12.6 by axis. Of the structures in PBEsol, 120 began from random places, at charges of +6, +5, +3, +2, +1, 0, −1, −2, −3 and −4. Where PBEsol left other forms near the best there, the lowest few were relaxed in r²SCAN too. Last, 14 in PBEsol began from the best structure of a nearby charge, which led to a lower state at a charge of +4. That stage, with its finds carried to nearby charges, lowered the first supercell's own state by 0.56 eV at +4. After all that, one more structure was supplied, since other runs of ours suggested a lower state or a further stable charge. At +6 there was one that we had reached by relaxations, at this charge or others, from a structure that a separate search of ours by DFT had found for the same defect in another supercell. That one was relaxed in r²SCAN in the first supercell and, if it was sound there, in the larger one, which decides. That lowered r²SCAN's own state by 0.74 eV at +6. Each form that we had reached so was also tried in PBEsol at any nearby charge where it seemed promising, and only the best were supplied.", "But for what was supplied, only its likeliest places and some random ones were calculated, so a lower one may have been missed.", "A guest that takes a host atom's site, and leaves that atom between the others, can count as this defect too, but the search often misses such forms. The values aren't compared with those of the two as separate defects, which may cost less.", "Only the nearest neighbours are listed, so longer bonds may be left out.", "Every value leaves out spin–orbit coupling, which in r²SCAN hardly changes the host's gap. It is strong in the 5d shell of W, so any level or spin that involves that shell is less sure.", "The host was relaxed with its symmetry kept. On a coarser k-mesh that both codes took, VASP's gap with the supercell's PAW files differs from our DFT code's in HSE06 by +0.007 eV (+0.1%), and in DD-RSH-CAM by +0.024 eV (+0.3%).", "DD-RSH-CAM's share of exact exchange comes from the electronic permittivity in r²SCAN, and wasn't made self-consistent. Fitted to the screening in the random-phase approximation on r²SCAN's bands, its inverse range is 1.47 Å⁻¹.", "The search can still miss a lower structure. In 91 settled defects of a random sample, twelve further random starting structures at each charge that they held lowered the least energy at some Fermi level by over 0.1 eV in 11, in r²SCAN's first supercell. The median of those falls was 0.4 eV (17% of the gap), and the largest 1.9 eV. Counting unstable charges too, 27 of 424 states fell by over 0.1 eV. This record's values include no such further random structures.", "To scale any error here, 0.1 eV is 1.6% of this crystal's gap in HSE06. The tests and other runs of ours that the methods' notes cite mostly used earlier builds of the programs."], "on r²SCAN": ["Aligned by the mean electrostatic potential, HSE06's valence-band top lies 0.82 eV below r²SCAN's, and its conduction-band bottom 0.40 eV above r²SCAN's, whose gap is 5.23 eV with the supercell's settings. Unless it is said below, a deep level stays put while those edges move, so its depth changes by that edge's shift.", "With r²SCAN, VASP also relaxed the states that are stable or nearly so in a larger supercell, of 252 atoms whose images lie 14.5 Å apart, and corrected them likewise. That changed their energies by +0.82 eV at +6, +0.13 eV at +5, −0.01 eV at +4, +0.02 eV at +3, +0.01 eV at +2, +0.02 eV at +1, 0.00 eV at 0, −0.05 eV at −1, +0.04 eV at −2, −0.06 eV at −3 and −0.08 eV at −4. The results include those changes, while the structures and the relaxation that follows a capture are the first cell's. Any other charge takes the change of the nearest one that was repeated. Counting from the valence-band top, the first cell alone gave (+6/+3) at 2.68 eV; (+3/+2) at 3.04 eV; (+2/+1) at 4.08 eV; (+1/0) at 5.01 eV; (0/−2) at 5.24 eV; (−2/−4) at 6.02 eV. A still larger cell might move (+6/+5) and (+5/+4) by up to as much again, either way.", "The level (−2/−4) takes more than one electron at once (negative U), and there the charge −3 lies 0.30 eV higher.", "At a charge of +4, it has 5 O at 1.78 to 2.10 Å, and one Si atom has moved 1.8 Å away from it. At a charge of +3, with three unpaired electrons and 79% of the atoms' spin on one W, it has 6 O at 2.03 to 2.12 Å. At a charge of +5, with one unpaired electron and 77% of the atoms' spin on one W, it has 5 O at 1.77 to 2.07 Å, and one Si atom has moved 1.8 Å away from it. At a charge of +2, with two unpaired electrons and 86% of the atoms' spin on one W, it has 6 O at 2.09 to 2.15 Å. At a charge of +6, it has 4 O at 1.77 to 1.86 Å, and 2 Si atoms have moved 1.8 Å away from it.", "At a charge of +3 the defect can capture an electron from the conduction-band bottom, which frees 3.41 eV. The atoms then move, by 1.6 amu^½ Å in mass-weighted distance, and give 0.87 eV to phonons, so the emission peaks at 2.54 eV. Of that relaxation, 0.32 eV is the correction for the cell's size, mostly for the ions' polarisation beyond it. The motion and its forces are only those within the cell. By the forces that set off that motion, the phonons' mean energy is 77 meV, and so the Huang–Rhys factor is 11. That makes the band 0.61 eV wide at half its height in the cold, and 0.64 eV at 300 K. The two states' parabolas cross 1.9 eV up, which is the classical barrier to capture without light. Any error in HSE06's gap passes into these energies. Stiff modes rule the phonons' mean energy, so the Huang–Rhys factor is a lower bound. This isn't the light of a transition within W's own d or f shells, which wasn't calculated. The electron is taken from its band's edge, though by this method it first traps itself in this crystal, by 0.57 eV, which would lower the zero-phonon line by as much. In our tests of an earlier version of this method in GaN, emission peaks were 0.15 to 0.9 eV too low, or 4 to 26% of its gap.", "Where W has a partly filled d or f shell, its levels are less sure, since r²SCAN misplaces such a shell. The spin isn't settled, since in the first supercell, with one unpaired electron the charge of +3 lies only about 0.15 eV higher than with three. At a charge of +6 the correction for the cell's size is 5.2 eV. It takes the charge as a point, and hasn't been tested here at so high a charge, so what rests on that state is less sure than usual.", "With the Fermi level less than 1.77 eV above the valence-band top its energy is below zero, so it would form until it had pushed the Fermi level back.", "The size correction reaches 5.2 eV in the first supercell, so the energy at a charge of +6, +5, +4 and +3 is less sure. By this method, the last electron at a charge of −4 is bound hardly more deeply, if at all, than one that traps itself in the perfect crystal, which gains 0.57 eV with its self-interaction avoided. So it may belong or pass to the host, and that charge may not be stable. The charges +4 and −1 are stable by 0.10 eV at most, which is within this method's error, so they may not all be stable. Its structure at a charge of +1, 0, −1, −2 and −4 isn't described here, and may differ by bonds that are broken or made. HSE06 often makes so wide a gap too narrow, by a few tenths of an eV or, in the widest, by over 2 eV, so levels may lie further from one edge or both than is given, and one just inside the true gap may be missed. The edges' error also passes into the formation energies of charged states, and of those with a shallow or localised carrier.", "The chemical potentials rest on energies at 0 K in r²SCAN, by our DFT code, of the elements, the host and any competing phases, each relaxed within its symmetry and searched for lower magnetic states in small cells. Those phases were picked from lists of known and predicted crystals by earlier calculations and learned potentials' estimates, so one may have been missed. Unmeasured cells that seem to be only the host with a little of the guest weren't counted."], "on HSE06": ["Our DFT code then relaxed the perfect cell and 14 of the defect's structures in HSE06, on the same lattice. The perfect cell's atoms moved by up to 0.01 Å, which gained 0.01 eV, and the defect's structures were given the same moves beforehand. The valence-band top and the gap of 6.46 eV are HSE06's by our DFT code for the crystal's own cell, whose atoms were relaxed likewise, but on a k-mesh and with its symmetry kept. That widened the gap by 0.01 eV.", "At each structure's end our DFT code searched for a lower electronic state, with the net spin free. The atoms were held in that search, so it can miss a state that is lower only once they have moved. For the states that count it found none more than 0.03 eV lower.", "Last, this hybrid relaxed the defect straight from each supplied structure. At +6 that gave the state that counts, whose gain on relaxing is from there.", "With r²SCAN, VASP also relaxed the states that are stable or nearly so in a larger supercell, of 252 atoms whose images lie 14.5 Å apart, and corrected them likewise. That changed their energies by +0.82 eV at +6, +0.13 eV at +5, −0.01 eV at +4, +0.02 eV at +3, +0.01 eV at +2, +0.02 eV at +1, 0.00 eV at 0, −0.05 eV at −1, +0.04 eV at −2, −0.06 eV at −3 and −0.08 eV at −4. HSE06 wasn't run in that cell, and its energies at those charges are given the same changes. A still larger cell might move a level by up to as much again, either way. Any other charge takes the change of the nearest one that was repeated.", "As the Fermi level rises through the gap, the defect's charge goes from +6 to +5, then +4, then +3, then +2, then +1, then 0, then −1, then −2, then −4. (+6/+5) lies 1.96 eV above the valence-band top and 4.50 eV below the conduction-band bottom. (+5/+4) lies 2.54 eV above the valence-band top and 3.91 eV below the conduction-band bottom. (+4/+3) lies 2.88 eV above the valence-band top and 3.57 eV below the conduction-band bottom. (+3/+2) lies 3.15 eV above the valence-band top and 3.31 eV below the conduction-band bottom. (+2/+1) lies 4.22 eV above the valence-band top and 2.23 eV below the conduction-band bottom. (+1/0) lies 5.12 eV above the valence-band top and 1.34 eV below the conduction-band bottom. (0/−1) lies 5.28 eV above the valence-band top and 1.18 eV below the conduction-band bottom. (−1/−2) lies 5.34 eV above the valence-band top and 1.12 eV below the conduction-band bottom. (−2/−4) lies 5.99 eV above the valence-band top and 0.47 eV below the conduction-band bottom. It takes more than one electron at once (negative U), and there the charge −3 lies 0.28 eV higher.", "Counting from the valence-band top, the study from r²SCAN's energies, in HSE06's gap of 6.45 eV on r²SCAN's structure, has (+6/+5) at 2.08 eV; (+5/+4) at 2.47 eV; (+4/+3) at 2.67 eV; (+3/+2) at 3.04 eV; (+2/+1) at 4.09 eV; (+1/0) at 4.99 eV; (0/−1) at 5.24 eV; (−1/−2) at 5.28 eV; (−2/−4) at 5.97 eV.", "At a charge of +4, it has 5 O at 1.76 to 2.09 Å, and one Si atom has moved 1.8 Å away from it. At a charge of +5, with one unpaired electron and 67% of the atoms' spin on one W, it has 5 O at 1.76 to 2.05 Å, and one Si atom has moved 1.8 Å away from it. At a charge of +3, with three unpaired electrons and 66% of the atoms' spin on one W, it has 6 O at 2.02 to 2.10 Å. At a charge of +6, it has 4 O at 1.76 to 1.84 Å, and 2 Si atoms have moved 1.8 Å away from it. At a charge of +2, with two unpaired electrons and 72% of the atoms' spin on one W, it has 6 O at 2.07 to 2.13 Å.", "The defect's own relaxation in HSE06 gained 0.04 eV at +6, 0.05 eV at +5, 0.04 eV at +4, 0.02 eV at +3, 0.03 eV at +2, 0.03 eV at +1, 0.02 eV at 0, 0.03 eV at −1, 0.04 eV at −2, 0.05 eV at −3 and 0.05 eV at −4.", "At a charge of +3 the defect can capture an electron from the conduction-band bottom, which frees 3.31 eV. The atoms then move, by 1.6 amu^½ Å in mass-weighted distance, and give 0.88 eV to phonons, so the emission peaks at 2.43 eV. Of that relaxation, 0.32 eV is the correction for the cell's size, mostly for the ions' polarisation beyond it. The motion and its forces are only those within the cell. By the forces that set off that motion, the phonons' mean energy is 79 meV, and so the Huang–Rhys factor is 11. That makes the band 0.62 eV wide at half its height in the cold, and 0.65 eV at 300 K. The two states' parabolas cross 1.7 eV up, which is the classical barrier to capture without light. Any error in HSE06's gap passes into these energies. Stiff modes rule the phonons' mean energy, so the Huang–Rhys factor is a lower bound. This isn't the light of a transition within W's own d or f shells, which wasn't calculated. This hybrid's light, as it's calculated here, wasn't checked against measurement.", "Where W has a partly filled d or f shell, its levels are less sure, since its starting structures and spins come mostly from semilocal functionals, and a hybrid too can misplace such a shell. At a charge of +6 the correction for the cell's size is 4.2 eV. It takes the charge as a point, and hasn't been tested here at so high a charge, so what rests on that state is less sure than usual.", "The charges 0 and −1 are stable by 0.08 eV at most, which is within this method's error, so they may not all be stable. In the study in r²SCAN, the last electron at a charge of −4 is bound hardly more deeply, if at all, than one that traps itself in the perfect crystal, which gains 0.57 eV with its self-interaction avoided. So it may belong or pass to the host, and that charge may not be stable. HSE06 often makes so wide a gap too narrow, by a few tenths of an eV or, in the widest, by over 2 eV, so levels may lie further from one edge or both than is given, and one just inside the true gap may be missed."], "on DD-RSH-CAM": ["Our DFT code then relaxed the perfect cell and 14 of the defect's structures in DD-RSH-CAM, on the same lattice. The perfect cell's atoms moved by up to 0.01 Å, which gained 0.12 eV, and the defect's structures were given the same moves beforehand. The valence-band top and the gap of 8.00 eV are DD-RSH-CAM's by our DFT code for the crystal's own cell, whose atoms were relaxed likewise, but on a k-mesh and with its symmetry kept. That narrowed the gap by 0.01 eV. DD-RSH-CAM's share of exact exchange falls from 100% at short range to 26% at long range, which is the inverse of the crystal's electronic permittivity, and is half way between at 0.3 Å. Where a band edge is made of d levels whose shell isn't full, DD-RSH-CAM's gap can be far too wide: by 1 to 3 eV in the monoxides from MnO to NiO (Liu et al., 2020, J. Phys.: Condens. Matter 32, 015502). In our tests it is 0.7 eV too wide in TiO₂, whose shell is empty, and in LiCoO₂, whose cobalt has no moment, it is 6.5 eV where HSE06 gives 4.2.", "At each structure's end our DFT code searched for a lower electronic state, with the net spin free. The atoms were held in that search, so it can miss a state that is lower only once they have moved. For the states that count it found none more than 0.03 eV lower.", "Last, this hybrid relaxed the defect straight from each supplied structure. At +6 that gave the state that counts, whose gain on relaxing is from there.", "With r²SCAN, VASP also relaxed the states that are stable or nearly so in a larger supercell, of 252 atoms whose images lie 14.5 Å apart, and corrected them likewise. That changed their energies by +0.82 eV at +6, +0.13 eV at +5, −0.01 eV at +4, +0.02 eV at +3, +0.01 eV at +2, +0.02 eV at +1, 0.00 eV at 0, −0.05 eV at −1, +0.04 eV at −2, −0.06 eV at −3 and −0.08 eV at −4. DD-RSH-CAM wasn't run in that cell, and its energies at those charges are given the same changes. A still larger cell might move a level by up to as much again, either way. Any other charge takes the change of the nearest one that was repeated.", "As the Fermi level rises through the gap, the defect's charge goes from +6 to +5, then +4, then +3, then +2, then +1, then 0, then −1, then −2, then −4. (+6/+5) lies 2.90 eV above the valence-band top and 5.10 eV below the conduction-band bottom. (+5/+4) lies 3.50 eV above the valence-band top and 4.49 eV below the conduction-band bottom. (+4/+3) lies 3.72 eV above the valence-band top and 4.28 eV below the conduction-band bottom. (+3/+2) lies 4.28 eV above the valence-band top and 3.71 eV below the conduction-band bottom. (+2/+1) lies 5.36 eV above the valence-band top and 2.64 eV below the conduction-band bottom. (+1/0) lies 6.27 eV above the valence-band top and 1.72 eV below the conduction-band bottom. (0/−1) lies 6.43 eV above the valence-band top and 1.57 eV below the conduction-band bottom. (−1/−2) lies 6.46 eV above the valence-band top and 1.54 eV below the conduction-band bottom. (−2/−4) lies 7.13 eV above the valence-band top and 0.87 eV below the conduction-band bottom. It takes more than one electron at once (negative U), and there the charge −3 lies 0.29 eV higher.", "Counting from the valence-band top, the study from r²SCAN's energies, in HSE06's gap of 6.4 eV, has (+6/+5) at 2.08 eV; (+5/+4) at 2.47 eV; (+4/+3) at 2.67 eV; (+3/+2) at 3.04 eV; (+2/+1) at 4.09 eV; (+1/0) at 4.99 eV; (0/−1) at 5.24 eV; (−1/−2) at 5.28 eV; (−2/−4) at 5.97 eV. That puts (+6/+5) 4.37 eV, (+5/+4) 3.98 eV, (+4/+3) 3.78 eV, (+3/+2) 3.41 eV, (+2/+1) 2.36 eV, (+1/0) 1.46 eV, (0/−1) 1.20 eV, (−1/−2) 1.17 eV and (−2/−4) 0.48 eV below HSE06's conduction-band bottom.", "At a charge of +4, it has 5 O at 1.76 to 2.09 Å, and one Si atom has moved 1.8 Å away from it. At a charge of +5, with one unpaired electron and 69% of the atoms' spin on one W, it has 5 O at 1.74 to 2.03 Å, and one Si atom has moved 1.8 Å away from it. At a charge of +3, with three unpaired electrons and 68% of the atoms' spin on one W, it has 6 O at 2.02 to 2.10 Å. At a charge of +6, it has 4 O at 1.74 to 1.83 Å, and 2 Si atoms have moved 1.8 Å away from it. At a charge of +2, with two unpaired electrons and 75% of the atoms' spin on one W, it has 6 O at 2.06 to 2.13 Å.", "The defect's own relaxation in DD-RSH-CAM gained 0.19 eV at +6, 0.18 eV at +5, 0.15 eV at +4, 0.06 eV at +3, 0.06 eV at +2, 0.07 eV at +1, 0.05 eV at 0, 0.10 eV at −1, 0.12 eV at −2, 0.16 eV at −3 and 0.17 eV at −4.", "At a charge of +2 the defect can capture a hole from the valence-band top, which frees 4.28 eV. The atoms then move, by 1.6 amu^½ Å in mass-weighted distance, and give 1.00 eV to phonons, so the emission peaks at 3.28 eV. Of that relaxation, 0.38 eV is the correction for the cell's size, mostly for the ions' polarisation beyond it. The motion and its forces are only those within the cell. By the forces that set off that motion, the phonons' mean energy is 79 meV, and so the Huang–Rhys factor is 13. That makes the band 0.66 eV wide at half its height in the cold, and 0.69 eV at 300 K. The two states' parabolas cross 2.7 eV up, which is the classical barrier to capture without light. Any error in DD-RSH-CAM's gap passes into these energies. Stiff modes rule the phonons' mean energy, so the Huang–Rhys factor is a lower bound. This isn't the light of a transition within W's own d or f shells, which wasn't calculated. This hybrid's light, as it's calculated here, wasn't checked against measurement.", "Where W has a partly filled d or f shell, its levels are less sure, since its starting structures and spins come mostly from semilocal functionals, and a hybrid too can misplace such a shell. At a charge of +6 the correction for the cell's size is 4.2 eV. It takes the charge as a point, and hasn't been tested here at so high a charge, so what rests on that state is less sure than usual.", "The charges +4, 0 and −1 are stable by 0.11 eV at most, which is within this method's error, so they may not all be stable. In the study in r²SCAN, the last electron at a charge of −4 is bound hardly more deeply, if at all, than one that traps itself in the perfect crystal, which gains 0.57 eV with its self-interaction avoided. So it may belong or pass to the host, and that charge may not be stable."]}, "run_times": ["HSE06 single point, with a search for lower states, in our DFT code, 2 runs (96 to 97 atoms): 385 to 1,479 s each on 8 vCPUs (AMD EPYC, Intel Xeon).", "HSE06 relaxation, with a search for lower states, in our DFT code, 14 runs (96 to 97 atoms): 219 to 4,181 s each on 8 vCPUs (AMD EPYC, Intel Xeon).", "HSE06 band edges of the host in our DFT code (12 atoms): 14 s on 16 vCPUs (AMD EPYC).", "HSE06 relaxation of the host's own cell in our DFT code (12 atoms): 37 s on 8 vCPUs (Intel Xeon).", "HSE06 band edges of the host in our DFT code (12 atoms): 145 s on 8 vCPUs (Intel Xeon).", "DD-RSH-CAM single point, with a search for lower states, in our DFT code, 2 runs (96 to 97 atoms): 680 to 1,140 s each on 8 vCPUs (AMD EPYC, Intel Xeon).", "DD-RSH-CAM relaxation, with a search for lower states, in our DFT code, 14 runs (96 to 97 atoms): 500 to 7,966 s each on 8 vCPUs (AMD EPYC, Intel Xeon).", "DD-RSH-CAM band edges of the host in our DFT code (12 atoms): 18 s on 16 vCPUs (AMD EPYC).", "DD-RSH-CAM relaxation of the host's own cell in our DFT code (12 atoms): 68 s on 8 vCPUs (AMD EPYC).", "DD-RSH-CAM band edges of the host in our DFT code (12 atoms): 216 s on 8 vCPUs (Intel Xeon).", "HSE06 relaxation, with a search for lower states, in our DFT code (97 atoms): 20 s on one H100.", "DD-RSH-CAM relaxation, with a search for lower states, in our DFT code (97 atoms): 33 s on one H100.", "HSE06 single point of a reference in our DFT code (1 atoms): 19 s on 8 vCPUs (AMD EPYC).", "r²SCAN single point, with a search for lower states, in our DFT code, 11 runs (96 to 97 atoms): 43 to 279 s each on 8 vCPUs (AMD EPYC, Intel Xeon).", "r²SCAN single point of a reference in our DFT code (1 atoms): 4 s on 8 vCPUs (AMD EPYC).", "G₀W₀ of the host in our DFT code (12 atoms): 8 s on 16 vCPUs (AMD EPYC).", "G₀W₀ of a doped supercell in our DFT code, 5 runs (97 atoms): 82 to 146 s each on 16 vCPUs (AMD EPYC, Intel Xeon)."]}